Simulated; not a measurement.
{"formula": "Ag6Zn6In", "space_group": "P6/mmm", "property": "electric field gradients and quadrupole couplings", "method": {"name": "r²SCAN", "program": "dft", "known_error": "In our tests on 74 crystals, 83 quadrupole couplings of various elements lay typically 10% from the measured ones, and within 25% four times in five, though small ones can be far off."}, "notes": ["The gradients are for atoms at rest. Vzz is the tensor's principal value of largest size. A coupling is the size of eQVzz/h, for the isotope's tabulated quadrupole moment Q (Stone, IAEA, INDC(NDS)-0833, 2021). A site's number counts its element's sites in the structure's order.", "Spin–orbit coupling is left out, which can move the gradients at and beside In. In our tests it moved some heavy elements' by next to nothing, and Bi's in Bi₂Se₃ by over half."], "caution": "Some of these results are doubtful; see the notes after them.", "structure": {"cell": {"a": 5.131, "c": 9.386}, "sites": [["Ag", "2c", "1/3", "2/3", 0], ["Ag", "2d", "1/3", "2/3", 0.5], ["Ag", "2e", 0, 0, 0.3555], ["Zn", "6i", 0.5, 0, 0.2495], ["In", "1a", 0, 0, 0]], "relaxed_in": "r²SCAN", "starting_structure": "a calculated one from the Alexandria database"}, "values": {"sites": {"Ag1": {"Vzz_1e21_V_per_m2": -3.49, "asymmetry": 0.0}, "Ag2": {"Vzz_1e21_V_per_m2": -1.77, "asymmetry": 0.0}, "Ag3": {"Vzz_1e21_V_per_m2": 4.22, "asymmetry": 0.0}, "Zn": {"Vzz_1e21_V_per_m2": -3.51, "asymmetry": 0.14, "isotope": "67Zn", "quadrupole_coupling_size_MHz": 10.4, "highest_NQR_line_MHz": 3.1}, "In": {"Vzz_1e21_V_per_m2": 13.3, "asymmetry": 0.0, "Vzz_axis": "along c", "isotope": "115In", "quadrupole_coupling_size_MHz": 248, "highest_NQR_line_MHz": 41.4}}}, "ground_state": {"method": "r²SCAN", "program": "dft", "energy_above_hull_meV_per_atom": 31, "magnetic_order": "none"}, "notes_on_the_results": {"notes": ["By Löwdin's projections, In's p orbital along the axis of Vzz holds 0.87 electrons, and the two across it 0.98 each on average. These counts move charge from anions to cations, so they compare only between sites with like neighbours, and to about 0.03 electron. In our tests an imbalance of under 0.2 electron followed the gradient poorly.", "At Ag1, Ag2, Ag3 and Zn, a coarser mesh of k-points may change the gradient by up to a quarter, or by 0.04 × 10²¹ V/m² where it is small."]}, "run_times": {"this_property": ["r²SCAN single point with electric field gradients (13 atoms, 1,029 k-points): 19 s on 16 vCPUs (Intel Xeon).", "r²SCAN single point with electric field gradients (13 atoms, 600 k-points): 46 s on 4 vCPUs (Intel Xeon).", "r²SCAN single point (13 atoms, 600 k-points): 60 s on 4 vCPUs (Intel Xeon).", "Together these used 12 vCPU-minutes."]}}